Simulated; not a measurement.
{"formula": "MgO", "space_group": "Fm-3m", "property": "the elastic constants, and the bulk, shear and Young's moduli", "method": {"name": "small strains, starting from the crystal as relaxed in rev-vdW-DF2", "program": "VASP 6.6.1", "run_in": "rev-vdW-DF2", "as_run": ["VASP strained the relaxed crystal, in rev-vdW-DF2."], "in_general": "The cell is strained slightly along each independent direction, its atoms are relaxed, and the elastic constants are read from the stresses, in the ground state's own method and magnetic order. The moduli are Hill's means for a dense polycrystal at 0 K. They say how a perfect crystal gives at first, and nothing of when it yields or breaks. Our DFT code, VASP or ABINIT gives the forces and stresses, and our own scripts fit the constants to them. Outside our DFT code they also relax the atoms, and they correct VASP's stress for its cutoff."}, "notes": ["VASP strained the relaxed crystal, in rev-vdW-DF2."], "values": {"bulk_modulus_in_GPa": 155, "shear_modulus_in_GPa": 125, "Young's_modulus_in_GPa": 295}, "structure": {"cell": {"a": 4.231}, "sites": [["Mg", "4a", 0, 0, 0], ["O", "4b", 0.5, 0.5, 0.5]], "relaxed_in": "rev-vdW-DF2", "starting_structure": "a measured one from the Crystallography Open Database"}, "notes_on_the_results": {"notes": ["Elastic constants in GPa (atoms relaxed under strains of about 1%): C₁₁ = 287, C₁₂ = 88.6, C₄₄ = 146.", "A polycrystal, by Hill's mean: bulk modulus 155 GPa, shear modulus 125 GPa, Young's modulus 295 GPa, Poisson's ratio 0.18."]}, "run_times": {"this_calculation": ["The learned potential PET-OMat, finite-difference Hessian to precondition DFT's relaxation, 2 runs (2 atoms): 1 s each on 4 vCPUs (AMD EPYC).", "VASP, rev-vdW-DF2 relaxation in a fixed cell for the elastic constants, 2 runs (2 atoms, 10×10×10 k-mesh, 1 step): 13 to 19 s each on 16 vCPUs (AMD EPYC).", "Together these used 8.7 vCPU-minutes."]}}